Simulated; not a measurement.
{"material": "amorphous Si₅₀B₂₂Y₁₈Al₁₀ oxide", "nominal_atomic_percent": {"Al": 3.64, "B": 8.0, "O": 63.64, "Si": 18.18, "Y": 6.55}, "how_its_cells_were_made": "The learned potential PET-MAD-S 1.6 cooled 6 melts of about 99 atoms (starting temperature 4100 to 4400 K) at 110 to 120 K/ps, with its pressure corrected to DFT's, to 45% of their starting temperature, and then to 300 K in a few ps. VASP, in r²SCAN+rVV10 without spin, then relaxed each glass's atoms and volume at 0 K. Springs kept the hot anions from pairing. So fast a quench leaves more disorder than a real glass has, and the composition may really crystallise or unmix.", "caution": "Some of these results are doubtful; see the notes after them.", "cells": 6, "density": {"method": "The volume that VASP's r²SCAN+rVV10 gave after the learned potential's quench.", "known_error": "It was 4% from the measured density (root mean square) in 45 oxide glasses and dense films.", "g_per_cm3": 2.82}, "thermal_conductivity": {"method": "Calculated by the harmonic theory of Allen and Feldman, in r²SCAN+rVV10 without spin, by our plane-wave PAW DFT code. That relaxed each cell's atoms again at its volume, to 0.003 eV/Å, and found its force constants by perturbation theory, at 500 eV and Γ. They were interpolated to 4×4×4 wavevectors, with the long-ranged forces of the Born charges. A mode's diffusivity sums its couplings to the others by the heat flux, and we gave that sum's delta function a Gaussian's standard deviation of 1.5 meV, which is four spacings of the lower half of the modes. The modes have Bose–Einstein statistics, and the structure is frozen at every temperature. Anharmonicity, the long free paths of sound waves, any electrons' heat and a film's interfaces are left out.", "known_error": "It usually reads low, and it failed its check on films. For about 55 bulk oxide glasses at room temperature, it gave a median 0.8 of the measured value, and 0.65 to 1.1 for eight in ten. About a quarter of those were measured as diffusivities, which we multiplied by our own heat capacities. For 19 oxide and nitride films the median was 0.8 too, but that range was 0.5 to 1.6, and it predicted the changes between one laboratory's films no better than assuming none. In–Zn and In–Ga–Zn oxides read 0.45 to 0.75, and no oxide of Hf or Zr could be checked. Other temperatures are nearly unchecked, and the cold values can be much lower still, as Si₃N₄'s was at 100 K.", "numerical_tests": "In tests on three to fourteen oxide cells each, other k-points, a higher cutoff or HSE06 moved the value at 300 K by under 2%. Twice the atoms moved Al₂O₃'s by 2%, and SiO₂'s by −1 ± 8%. VASP's force constants, with our own sum, agreed within 3% in two cells.", "cautions": ["Some of these results are doubtful; see the notes after them."], "at_300_k_w_per_m_k": 0.733, "its_standard_error_over_the_cells": 0.02, "by_cell_at_300_k_w_per_m_k": {"1": 0.705, "2": 0.717, "3": 0.716, "4": 0.752, "5": 0.801, "6": 0.705}, "thermal_diffusivity_at_300_k_mm2_per_s": 0.391, "by_temperature_w_per_m_k": {"100 K": 0.389, "150 K": 0.523, "200 K": 0.616, "250 K": 0.683, "300 K": 0.733, "400 K": 0.801, "500 K": 0.845, "600 K": 0.873}, "notes_on_the_results": {"cautions": ["In cells 1, 2 and 4, some interpolated modes away from Γ are imaginary, and are left out."]}}, "minimum_thermal_conductivity": {"method": "Cahill and Pohl's formula, for comparison, with the speeds of sound from Voigt's averages of VASP's r²SCAN+rVV10 elastic constants. For those a learned potential proposed how the ions follow a strain.", "known_error": "For about 75 oxides and nitrides, the value at 300 K was a median 1.0 times the measured one, and 0.7 to 1.6 for eight in ten. Such cells' Young's moduli average about a fifth under the measured ones, so the speeds are probably a tenth low.", "longitudinal_and_transverse_speeds_km_per_s": [5.32, 2.97], "at_300_k_w_per_m_k": 0.98, "at_high_temperature_w_per_m_k": 1.1}, "thermodynamics": {"method": "Our harmonic sums over the same r²SCAN+rVV10 modes of our DFT code, at constant volume.", "known_error": "They weren't checked against measurements. They leave out anharmonicity, expansion, the glass transition and the configurational entropy.", "heat_capacity_j_per_g_k": {"100 K": 0.254, "150 K": 0.387, "200 K": 0.497, "250 K": 0.589, "300 K": 0.665, "400 K": 0.78, "500 K": 0.859, "600 K": 0.913}, "vibrational_entropy_at_300_k_j_per_k_and_mole_of_atoms": 15.3, "zero_point_energy_mev_per_atom": 101.0}, "vibrations": {"method": "Our sums over the same harmonic r²SCAN+rVV10 modes and Allen–Feldman diffusivities of our DFT code, with the cells pooled. A participation ratio is 1 where all atoms share a mode's energy equally.", "known_error": "They weren't checked against measurements. In four cells of various glasses, VASP's wavenumbers agreed within about 5 cm⁻¹ (root mean square). So small a cell describes the lowest band poorly, and overstates a localised mode's participation ratio.", "columns": ["per cent of the modes", "their mean diffusivity in mm²/s", "per cent of the conductivity at 300 K", "their mean participation ratio at Γ", "per cent of the infrared intensity at Γ, by the Born charges of every cell"], "by_wavenumber_per_cm": {"0 to 100": [6.9, 0.762, 21.9, 0.33, 0.4], "100 to 200": [13.5, 0.532, 28.8, 0.38, 1.5], "200 to 300": [12.5, 0.396, 18.4, 0.42, 2.9], "300 to 400": [11.7, 0.319, 12.4, 0.42, 4.8], "400 to 500": [10.4, 0.279, 8.4, 0.4, 7.9], "500 to 600": [7.5, 0.198, 3.6, 0.3, 5.7], "600 to 700": [6.3, 0.201, 2.5, 0.25, 4.3], "700 to 800": [5.8, 0.181, 1.7, 0.24, 5.2], "800 to 900": [4.1, 0.092, 0.5, 0.14, 6.3], "900 to 1000": [5.3, 0.106, 0.5, 0.12, 12.3], "1000 to 1100": [6.2, 0.166, 0.7, 0.13, 18.1], "1100 to 1200": [4.4, 0.194, 0.5, 0.11, 11.1], "1200 to 1300": [2.0, 0.136, 0.1, 0.07, 5.5], "1300 to 1400": [1.6, 0.087, 0.0, 0.05, 6.0], "1400 to 1500": [1.3, 0.152, 0.0, 0.04, 5.8], "1500 to 1600": [0.4, 0.111, 0.0, 0.03, 1.7], "1900 to 2000": [0.1, 0.018, 0.0, 0.02, 0.6]}}, "dielectric_response": {"method": "Perturbation theory in r²SCAN+rVV10 by our DFT code, on a shifted 2×2×2 mesh, with the ions' part from the harmonic modes at Γ. One soft mode can dominate that part in a cell, so these are medians over every cell.", "known_error": "These weren't themselves checked against measurements. In 356 oxide cells both constants were a median 2% above those of a method in VASP, whose static constant erred by about 25% against measured oxides. That one was 1.6 to 1.8 times too high for five of nine films with much La or Zr, and only 0.4 to 0.6 of the four highest measured constants, those of Nb₂O₅, SrTa₂O₆, LaLuO₃ and a bismuth borate.", "electronic_dielectric_constant": 2.52, "static_dielectric_constant": 7.0, "mean_born_charges_e": {"Al": 2.69, "B": 2.22, "O": -1.72, "Si": 3.24, "Y": 3.54}}, "notes_on_the_results": {"caution": ["In these cells, as last relaxed in r²SCAN+rVV10 by our DFT code, boron has only two neighbours within 2 Å at 2 of 48 sites. The learned potential's fast quench often leaves such atoms, which a real glass needn't have. In r²SCAN+rVV10, cells with them typically have a harmonic mode at 1,800 to 2,100 cm⁻¹, which cells without them lack."]}, "run_times": ["r²SCAN+rVV10 relaxation, perturbation theory with a field and Allen–Feldman sums in our DFT code, 6 runs (99 atoms): 339 to 478 s each on 16 vCPUs (AMD EPYC)."]}